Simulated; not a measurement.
{"formula": "Li7VN4", "space_group": "P4_2/nmc", "property": "spin–orbit splittings at the band edges", "method": {"name": "r²SCAN with spin–orbit coupling", "program": "dft", "known_error": "In our tests on 11 semiconductors with no atom heavier than tellurium, r²SCAN's split-off energies were typically 5% under the measured ones (in Carrier and Wei, arXiv:cond-mat/0403409), while its gaps are usually too narrow, and its spin splittings have had only one test against measurement (Sakano et al., arXiv:1205.3005)."}, "notes": ["The bands, and so the gap, were made self-consistent with spin–orbit coupling, with no atom moved.", "The crystal has an inversion, which with time reversal keeps every level twofold, so no band's spins are split.", "The remaining notes are on the crystal's structure and ground state.", "A real form can lie above another if it is made at high pressure or temperature. DFT can also misrank two forms, as r²SCAN puts rutile above anatase, and hcp Co above bcc.", "The gap in r²SCAN is typically 20 to 30% too narrow, by our tests."], "caution": "The crystal's structure or ground state is in some doubt; see the notes after the results.", "values": {"r²SCAN_gap_without_the_coupling_eV": 2.62, "r²SCAN_gap_with_the_coupling_eV": 2.62, "valence_top_at": "Γ", "conduction_bottom_at": "Γ", "valence_spin_splitting_meV": 0, "valence_spin_splitting_coefficient_α_eV_Å": 0, "conduction_spin_splitting_meV": 0, "conduction_spin_splitting_coefficient_α_eV_Å": 0}, "structure": {"origin_choice": 2, "cell": {"a": 6.708, "c": 4.841}, "sites": [["Li", "2a", 0.75, 0.25, 0.75], ["Li", "4d", 0.25, 0.25, 0.1696], ["Li", "8f", 0.0136, 0.9864, 0.25], ["V", "2b", 0.75, 0.25, 0.25], ["N", "8g", 0.25, 0.5251, 0.9623]], "relaxed_in": "r²SCAN", "starting_structure": "a measured one from the Crystallography Open Database"}, "ground_state": {"method": "r²SCAN", "program": "dft", "energy_above_hull_meV_per_atom": 8, "magnetic_order": "none"}, "notes_on_the_results": {"notes": ["Without the coupling, neither edge is a threefold level that lies clear of the other bands, so no split-off energy is given.", "The remaining notes are on the crystal's structure and ground state.", "The crystal lies 8 meV per atom above another structure of this formula, in space group Pa-3."]}, "run_times": {"this_property": ["r²SCAN+SOC single point with band energies (24 atoms, 48 k-points, with a search for the band edges over many further k-points): 9 s on 16 vCPUs (AMD EPYC)."]}}